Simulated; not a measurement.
{"material": "amorphous SiO₂/largely crystalline HfO₂ with an oxide layer of 50% C and 50% Gd", "family": "dipole layers between amorphous silica and largely crystalline hafnia", "design": {"dopant": "Gd", "codopant": "C", "share": 50}, "added_cations_1e14_per_cm2": {"C": 3.63, "Gd": 3.63}, "method": "Learned potentials made this structure. NEP89 quenched the two films, and PET-MAD relaxed them, and then, with every mass set to 25 u, melted the middle of the stack at 5000 K, held it at 3200 K for 4.5 ps, cooled it to 1400 K in 9 ps and then to 100 K, and relaxed it. r²SCAN in VASP at 420 eV (PAW, Γ point, dipole correction) then relaxed it for up to 12 steps, towards 0.12 eV/Å. Atoms tagged 0 stayed where the potentials put them, and those tagged 2 moved as one body. A threshold shift is the vacuum step of a blank, which is the same stack with a layer of HfO₂, less this stack's. The learned potential is poor for open 4f shells, so it melted Y in place of Gd, and only the DFT relaxation tells the two apart. There Gd is trivalent, with its 4f electrons held in the core, so their levels are left out of the gap. In trials with C alone, no chain of bonds joined the silica to the hafnia in 12 of 16 cells. The shift of such a cell is that of two separate faces with the oxide between them, and not of a bonded gate stack. About half of the carbon was free CO₂. Our DFT code has no PAW file of Eu, Gd or Yb with 4f in the core, so VASP calculated these cells. The undoped ones are our DFT code's.", "check_against_measurements": "This method missed its check: for six elements, differences between mean shifts were 0.32 V off, where 0.25 was allowed and predicting no change gives 0.44. That supports a large change's direction, and not its size. The other quantities are unchecked. No measured shift was compared for C. Measured with Gd alone, in other stacks: about −0.35 V from a cap of unknown dose, though +0.11 V without the gate's silicon overlayer (Caraveo-Frescas et al., Applied Physics Letters, 2012).", "limits": "There is no silicon channel, gate metal or fixed charge, and the layer was put at the interface by hand. The potentials have no explicit long-range electrostatics. PET-MAD's energies favour large dipoles more than r²SCAN's do, so it probably exaggerates differences between layers. The slab's free faces can set its gap. The melt's height is fixed by an assumed volume for each oxide, which the added thickness mostly repeats.", "note": "This is one small glass. Its step scatters from glass to glass by 0.6 to 1.2 V, depending on the layer, so only the mean of many is a prediction. A state's shares are of its weight inside VASP's PAW spheres, and another division would give other shares.", "zero_of_the_shifts": "The blank only adds HfO₂ to HfO₂, which should shift nothing, yet its vacuum step lies 0.26 ± 0.05 V from that of the stack with no layer, for an unknown cause. So the zero of these shifts is unsure by about that much, and those from the blank were mostly more negative than the measured ones.", "threshold_shift_of_all_cells_V": {"mean": -0.53, "standard_error": 0.09, "cells": 125, "mean_from_the_stack_with_no_layer": -0.276}, "r2SCAN": {"vacuum_step_hafnia_less_silica_eV": -2.553, "slab_gap_eV": 3.766, "highest_filled_state_shares": {"Si": 0.01, "O": 0.92, "Hf": 0.0, "Gd": 0.07, "C": 0.0}, "lowest_empty_state_shares": {"Si": 0.0, "O": 0.16, "Hf": 0.84, "Gd": 0.0, "C": 0.0}, "threshold_shift_V": 0.774, "largest_force_left_eV_per_angstrom": 0.958, "dopants": {"C": {"effective_coordination_number": 2.47, "oxygen_bond_angstrom": 1.229, "share_of_its_oxygens_on_Si": 0.0, "share_of_its_oxygens_on_Hf": 0.4}, "Gd": {"effective_coordination_number": 4.66, "oxygen_bond_angstrom": 2.257, "share_of_its_oxygens_on_Si": 0.59, "share_of_its_oxygens_on_Hf": 0.18}}, "Si_O_Si_bridges": 44, "oxygens_on_one_Si": 8, "O_O_bonds": 0}, "structure_from_the_learned_potentials": {"cell_angstrom": [10.5, 10.5, 30.0], "elements": "Si O O Si O O O O O O O O O O Si O O O O Si O Si O Si O O O Si O O Si O Si Si O O O O O Si O O Si Si Si Si Si O O O O O O Si Si O O O Si Si Si Si O O O O O O Si Si O O O O O Hf O O Hf Hf O O O Hf Hf O Hf O Hf O O Hf O O O O O O O O O O Hf Hf O Hf O Hf Hf Hf O O Hf O O O O O O O O Hf O O O O O O Hf O O Hf O Hf Hf O Hf O Hf Hf Hf O O O O Gd O O O C C O C O O O O O Gd Gd O O C O Gd O", "tags": "0110000011001011011111110101001001100110111010111110011011000011000001101222211212122212221112222212212111211111211122111211212112221111222121221111111111111111111111", "positions_angstrom": [[5.218, 5.362, 8.099], [1.718, 5.339, 9.389], [7.98, 3.87, 9.372], [4.324, 3.213, 6.21], [1.137, 1.319, 6.026], [6.629, 0.207, 6.228], [0.399, 10.289, 8.18], [4.559, 6.758, 7.54], [10.433, 3.496, 9.42], [2.91, 8.503, 12.172], [2.836, 3.386, 5.568], [2.194, 7.564, 6.756], [0.925, 7.937, 9.888], [7.838, 1.337, 8.345], [1.539, 3.667, 9.322], [9.75, 5.887, 10.176], [4.456, 1.588, 6.338], [9.3, 9.324, 10.127], [5.547, 6.963, 11.99], [9.033, 1.633, 12.29], [5.378, 5.504, 9.695], [4.451, 9.789, 9.516], [3.586, 0.138, 10.575], [6.348, 2.743, 12.01], [0.028, 6.51, 5.607], [8.866, 0.044, 12.551], [10.154, 7.907, 7.761], [0.826, 6.371, 10.329], [5.563, 3.87, 5.334], [4.366, 4.037, 7.632], [2.707, 10.031, 11.801], [4.326, 9.26, 6.387], [7.028, 4.199, 6.036], [9.373, 4.667, 9.158], [10.087, 8.218, 12.573], [3.38, 8.829, 8.752], [7.637, 2.713, 6.244], [5.574, 8.959, 10.313], [5.203, 1.917, 12.783], [1.472, 2.885, 6.304], [3.691, 5.188, 11.688], [7.623, 8.386, 11.859], [6.038, 8.504, 11.795], [0.607, 7.782, 6.437], [2.535, 5.364, 12.775], [0.201, 0.11, 6.558], [9.055, 9.131, 11.765], [6.09, 4.34, 11.981], [10.276, 2.305, 13.014], [7.712, 2.447, 12.816], [5.561, 9.642, 12.89], [1.792, 2.91, 7.896], [9.182, 0.542, 6.247], [5.214, 5.533, 11.313], [7.846, 2.257, 9.671], [9.522, 5.233, 7.657], [6.438, 2.158, 10.488], [2.311, 4.031, 13.69], [10.381, 8.952, 8.993], [7.81, 1.194, 6.744], [5.103, 0.162, 6.78], [3.623, 8.076, 7.326], [2.239, 2.979, 10.559], [9.007, 1.752, 10.662], [5.194, 0.178, 8.388], [0.514, 9.245, 5.723], [6.644, 5.122, 7.331], [0.252, 3.848, 5.831], [9.777, 5.136, 6.07], [4.884, 0.493, 13.511], [1.279, 6.065, 11.924], [8.309, 4.967, 5.348], [8.969, 9.891, 18.977], [5.407, 8.472, 22.842], [5.408, 5.753, 22.657], [1.91, 7.007, 24.239], [1.909, 5.754, 22.657], [8.944, 2.183, 18.942], [8.938, 6.038, 20.531], [5.405, 1.752, 24.23], [7.243, 9.841, 20.937], [3.655, 0.459, 24.595], [1.82, 7.391, 18.995], [7.156, 9.59, 23.128], [0.157, 4.345, 23.145], [1.904, 3.227, 22.848], [3.512, 8.598, 19.294], [7.154, 2.899, 24.665], [8.904, 1.752, 24.233], [8.907, 3.23, 22.852], [2.182, 9.94, 15.701], [3.583, 3.294, 19.079], [7.006, 1.845, 20.554], [7.156, 8.154, 24.661], [1.9, 0.503, 22.644], [8.911, 5.758, 22.663], [8.904, 0.505, 22.644], [1.909, 8.474, 22.841], [0.177, 7.143, 20.905], [0.154, 2.899, 24.666], [5.405, 0.501, 22.643], [5.504, 4.328, 19.064], [3.657, 4.342, 23.137], [1.91, 0.807, 20.541], [0.159, 4.614, 20.966], [5.305, 5.854, 20.519], [3.658, 8.156, 24.66], [1.917, 5.981, 20.522], [7.31, 3.433, 19.395], [0.186, 3.326, 19.359], [3.462, 3.394, 16.953], [3.634, 4.595, 20.899], [5.408, 7.006, 24.24], [5.434, 9.504, 19.138], [3.696, 7.136, 20.755], [3.655, 1.912, 20.717], [7.154, 0.457, 24.6], [3.66, 5.71, 24.612], [4.869, 1.615, 18.565], [9.054, 7.414, 18.994], [1.837, 9.888, 19.086], [3.658, 9.59, 23.124], [7.218, 4.602, 21.011], [0.148, 1.907, 20.803], [7.158, 5.711, 24.618], [7.011, 7.06, 20.461], [8.908, 8.477, 22.85], [3.613, 9.868, 20.946], [8.888, 0.748, 20.497], [5.407, 3.226, 22.846], [0.165, 5.711, 24.62], [1.904, 1.752, 24.232], [8.93, 4.655, 19.036], [5.296, 0.645, 20.416], [7.328, 8.622, 19.223], [4.76, 6.87, 18.584], [0.159, 9.592, 23.126], [0.152, 0.457, 24.601], [8.91, 7.009, 24.246], [0.183, 8.583, 19.47], [7.156, 4.344, 23.142], [2.187, 7.745, 16.068], [3.655, 2.9, 24.661], [0.162, 8.155, 24.659], [1.215, 0.063, 11.857], [1.4, 8.146, 13.598], [0.104, 9.886, 21.01], [2.822, 6.412, 13.992], [4.986, 6.313, 16.441], [9.382, 5.945, 14.084], [5.463, 6.898, 17.448], [6.573, 7.513, 17.478], [2.63, 8.914, 16.316], [3.275, 0.422, 13.15], [0.096, 3.39, 16.834], [8.496, 3.106, 15.9], [1.861, 4.64, 18.979], [1.834, 2.104, 18.898], [3.771, 1.098, 16.685], [3.026, 5.328, 15.873], [5.022, 0.667, 15.101], [8.438, 5.589, 13.545], [9.542, 3.23, 16.352], [3.587, 9.127, 17.194], [1.778, 2.173, 12.436], [10.343, 6.254, 14.689]]}, "structure_after_r2SCAN": {"cell_angstrom": [10.5, 10.5, 30.0], "elements": "Si O O Si O O O O O O O O O O Si O O O O Si O Si O Si O O O Si O O Si O Si Si O O O O O Si O O Si Si Si Si Si O O O O O O Si Si O O O Si Si Si Si O O O O O O Si Si O O O O O Hf O O Hf Hf O O O Hf Hf O Hf O Hf O O Hf O O O O O O O O O O Hf Hf O Hf O Hf Hf Hf O O Hf O O O O O O O O Hf O O O O O O Hf O O Hf O Hf Hf O Hf O Hf Hf Hf O O O O Gd O O O C C O C O O O O O Gd Gd O O C O Gd O", "tags": "0110000011001011011111110101001001100110111010111110011011000011000001101222211212122212221112222212212111211111211122111211212112221111222121221111111111111111111111", "positions_angstrom": [[5.218, 5.362, 8.099], [1.656, 5.374, 9.269], [7.945, 3.845, 9.384], [4.324, 3.213, 6.21], [1.137, 1.319, 6.026], [6.629, 0.207, 6.228], [0.399, 10.289, 8.18], [4.559, 6.758, 7.54], [10.409, 3.506, 9.427], [2.99, 8.425, 12.046], [2.836, 3.386, 5.568], [2.194, 7.564, 6.756], [0.908, 7.955, 9.889], [7.838, 1.337, 8.345], [1.511, 3.708, 9.268], [9.678, 5.912, 10.113], [4.456, 1.588, 6.338], [9.22, 9.298, 10.057], [5.483, 6.905, 12.019], [8.932, 1.534, 12.316], [5.371, 5.48, 9.701], [4.421, 9.811, 9.499], [3.541, 0.183, 10.549], [6.262, 2.678, 12.01], [0.028, 6.51, 5.607], [8.813, -0.066, 12.519], [10.154, 7.907, 7.761], [0.752, 6.372, 10.225], [5.563, 3.87, 5.334], [4.366, 4.037, 7.632], [2.708, 9.942, 11.736], [4.326, 9.26, 6.387], [7.028, 4.199, 6.036], [9.321, 4.655, 9.139], [9.866, 7.996, 12.398], [3.38, 8.829, 8.752], [7.637, 2.713, 6.244], [5.478, 8.951, 10.329], [5.102, 1.859, 12.777], [1.472, 2.885, 6.304], [3.63, 5.192, 11.664], [7.484, 8.358, 11.78], [5.912, 8.451, 11.795], [0.607, 7.782, 6.437], [2.401, 5.322, 12.651], [0.201, 0.11, 6.558], [8.918, 9.044, 11.665], [5.99, 4.265, 11.99], [10.176, 2.188, 13.063], [7.598, 2.315, 12.859], [5.484, 9.596, 12.905], [1.792, 2.91, 7.896], [9.182, 0.542, 6.247], [5.163, 5.489, 11.31], [7.807, 2.234, 9.675], [9.522, 5.233, 7.657], [6.396, 2.104, 10.491], [2.116, 3.912, 13.468], [10.381, 8.952, 8.993], [7.81, 1.194, 6.744], [5.103, 0.162, 6.78], [3.623, 8.076, 7.326], [2.237, 3.039, 10.497], [8.953, 1.74, 10.698], [5.194, 0.178, 8.388], [0.514, 9.245, 5.723], [6.644, 5.122, 7.331], [0.252, 3.848, 5.831], [9.777, 5.136, 6.07], [4.782, 0.434, 13.491], [1.169, 6.006, 11.791], [8.309, 4.967, 5.348], [7.605, 9.377, 18.566], [4.031, 7.987, 22.374], [4.032, 5.268, 22.189], [0.534, 6.523, 23.771], [0.533, 5.269, 22.189], [7.533, 1.654, 18.554], [7.528, 5.485, 20.049], [4.029, 1.267, 23.762], [5.896, 9.347, 20.529], [2.279, -0.026, 24.127], [0.483, 6.908, 18.574], [5.78, 9.105, 22.66], [-1.219, 3.86, 22.677], [0.528, 2.742, 22.38], [2.166, 8.128, 18.907], [5.778, 2.414, 24.197], [7.528, 1.267, 23.765], [7.531, 2.746, 22.384], [1.535, 9.756, 15.134], [2.209, 2.845, 18.676], [5.73, 1.359, 20.324], [5.78, 7.669, 24.193], [0.524, 0.019, 22.176], [7.535, 5.274, 22.195], [7.528, 0.02, 22.176], [0.533, 7.989, 22.373], [-1.197, 6.612, 20.435], [-1.221, 2.414, 24.198], [4.029, 0.016, 22.175], [4.085, 3.943, 18.664], [2.281, 3.857, 22.669], [0.543, 0.304, 20.066], [-1.216, 4.101, 20.491], [3.951, 5.387, 20.082], [2.282, 7.671, 24.192], [0.548, 5.488, 20.064], [5.802, 2.803, 18.966], [-1.222, 2.809, 18.906], [2.354, 2.82, 16.602], [2.242, 4.094, 20.474], [4.032, 6.521, 23.772], [4.113, 9.078, 18.782], [2.321, 6.636, 20.319], [2.35, 1.359, 20.118], [5.778, -0.027, 24.132], [2.284, 5.226, 24.144], [4.091, 1.379, 18.274], [7.682, 6.899, 18.578], [0.476, 9.376, 18.654], [2.282, 9.106, 22.656], [5.8, 4.094, 20.56], [-1.222, 1.396, 20.357], [5.782, 5.226, 24.15], [5.648, 6.57, 20.028], [7.532, 7.992, 22.382], [2.252, 9.385, 20.524], [7.543, 0.251, 20.073], [4.031, 2.741, 22.378], [-1.211, 5.227, 24.152], [0.528, 1.267, 23.764], [7.475, 4.1, 18.597], [4.046, 0.161, 20.032], [5.99, 8.136, 18.817], [3.449, 6.494, 18.162], [-1.217, 9.108, 22.658], [-1.224, -0.028, 24.133], [7.534, 6.524, 23.778], [-1.183, 8.056, 19.032], [5.781, 3.86, 22.674], [1.054, 7.639, 15.724], [2.279, 2.415, 24.193], [-1.214, 7.67, 24.191], [1.16, -0.168, 11.77], [1.213, 8.121, 13.311], [-1.25, 9.372, 20.561], [2.459, 6.308, 13.928], [3.948, 5.619, 16.156], [9.298, 5.323, 13.715], [4.256, 6.422, 17.083], [5.302, 7.15, 17.081], [1.65, 8.734, 15.935], [3.174, 0.366, 13.102], [-1.48, 2.939, 16.46], [6.764, 2.89, 15.833], [0.525, 4.154, 18.518], [0.452, 1.655, 18.51], [3.119, 0.72, 16.281], [1.956, 4.836, 15.518], [4.859, 0.564, 15.085], [8.427, 5.182, 12.979], [7.891, 2.904, 16.123], [2.483, 8.913, 16.927], [1.628, 2.041, 12.238], [10.152, 5.464, 14.519]]}, "run_times": ["melt and quench of 2 cells with the learned potential PET-MAD, 64 runs (166 atoms): 3,452 to 7,091 s each on 4 vCPUs (AMD EPYC).", "r²SCAN relaxation in VASP, 126 runs (166 atoms): 1,033 to 8,499 s each on 16 vCPUs (AMD EPYC, Intel Xeon).", "HSE06 single point in VASP, 4 runs (166 atoms): 1,476 to 3,916 s each on 16 vCPUs (AMD EPYC)."]}